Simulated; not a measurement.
{"formula": "Ti4TaIr5", "space_group": "P4/mmm", "property": "electric field gradients and quadrupole couplings", "method": {"name": "r²SCAN", "program": "our DFT code", "known_error": "In our tests on 74 crystals, 83 quadrupole couplings of various elements lay typically 10% from the measured ones, and within 25% four times in five, though small ones can be far off."}, "notes": ["The gradients are for atoms at rest. Vzz is the tensor's principal value of largest size. A coupling is the size of eQVzz/h, for the isotope's tabulated quadrupole moment Q (Stone, IAEA, INDC(NDS)-0833, 2021). A site's number counts its element's sites in the structure's order. The gradients are calculated with harder PAW data than usual, which can change the gradients at elements other than Ir by about a tenth.", "Spin–orbit coupling is left out, which can move the gradients at and beside Ta and Ir. In our tests it moved some heavy elements' by next to nothing, and Bi's in Bi₂Se₃ by over half."], "caution": "Some of these results are doubtful; see the notes after them.", "values": {"sites": {"Ti1": {"Vzz_1e21_V_per_m2": 0.66, "asymmetry": 0.0, "isotope": "49Ti", "quadrupole_coupling_size_MHz": 3.93, "highest_NQR_line_MHz": 0.843}, "Ti2": {"Vzz_1e21_V_per_m2": -0.59, "asymmetry": 0.0, "isotope": "49Ti", "quadrupole_coupling_size_MHz": 3.54, "highest_NQR_line_MHz": 0.758}, "Ta": {"Vzz_1e21_V_per_m2": 1.12, "asymmetry": 0.0, "isotope": "181Ta", "quadrupole_coupling_size_MHz": 86.2, "highest_NQR_line_MHz": 18.5}}}, "structure": {"cell": {"a": 2.916, "c": 17.699}, "sites": [["Ti", "2g", 0, 0, 0.2045], ["Ti", "2g", 0, 0, 0.4011], ["Ta", "1a", 0, 0, 0], ["Ir", "1d", 0.5, 0.5, 0.5], ["Ir", "2h", 0.5, 0.5, 0.11], ["Ir", "2h", 0.5, 0.5, 0.3005]], "relaxed_in": "r²SCAN", "starting_structure": "a calculated one from the Alexandria database"}, "ground_state": {"method": "r²SCAN", "program": "our DFT code", "energy_above_hull_meV_per_atom": 33, "magnetic_order": "none"}, "notes_on_the_results": {"notes": ["At Ir2, a coarser mesh of k-points changes the gradient by 19%.", "By Löwdin's projections, Ir1's d orbitals hold 8.00 electrons, and dxy + dx²−y² − (dxz + dyz)/2 − dz² is −0.10, with z along the axis of Vzz; Ir2's d orbitals hold 7.95 electrons, and dxy + dx²−y² − (dxz + dyz)/2 − dz² is −0.06, with z along the axis of Vzz; Ir3's d orbitals hold 7.99 electrons, and dxy + dx²−y² − (dxz + dyz)/2 − dz² is −0.08, with z along the axis of Vzz. These counts move charge from anions to cations, so they compare only between sites with like neighbours, and to about 0.03 electron. A positive imbalance makes Vzz more positive, but uneven p orbitals, which aren't counted, often outweigh it.", "The gradient at Ir1, Ir2 and Ir3 is less sure than the known error says. In our repeats of gradients over 0.3 × 10²¹ V/m² that passed our other checks, our DFT code's and VASP's sizes differed by over a quarter at 17 of 48 sites of Ni and 12 of 44 of Ir, against 4% of all others.", "At Ti1, Ti2 and Ta, a coarser mesh of k-points may change the gradient by up to a quarter, or by 0.04 × 10²¹ V/m² where it is small."]}, "run_times": {"this_property": ["Our DFT code, r²SCAN single point with electric field gradients (10 atoms, 2,646 k-points, 800 eV cutoff): 94 s on 16 vCPUs (AMD EPYC).", "Our DFT code, r²SCAN single point with electric field gradients (10 atoms, 1,296 k-points, 800 eV cutoff): 2.3 min on 4 vCPUs (AMD EPYC).", "Our DFT code, r²SCAN single point (10 atoms, 576 k-points): 23 s on 4 vCPUs (AMD EPYC).", "Together these used 36 vCPU-minutes."]}}